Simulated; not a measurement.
{"guest": "Sn", "face": "tetragonal WSi₂(112)", "about": "Sn in place of W, from the face inwards. That bears on whether it gathers at the face of a growing film of WSi2, or is buried in it. The face was cut from the crystal with a = 3.23, c = 7.86 Å, with Si outermost. Its outer atoms shift off their symmetric places, in patterns that lie within 0.02 eV a cell of one another.", "method": "Plane-wave PAW DFT in VASP 6.6.1, with its usual datasets at 450 eV. rev-vdW-DF2 made the structures, from the proposals of the learned potential PET-MAD. RPBE, BEEF-vdW and r²SCAN+rVV10 are single points on those, with all lengths scaled to each one's own lattice. The face is an ideal one, in a small cell with no other defect, and energies are electronic unless they say otherwise. The slab is W20Si48, 10.4 Å thick with its lowest 20 atoms held, in a cell of 0.83 nm² by 24 Å. Its k-mesh is 3×2 shifted for structures and 4×4 shifted for energies, which are extrapolated from a Gaussian smearing of 0.2 eV, and have a dipole correction. The slab's runs have no spin, and each state was tested for a magnet from one start in rev-vdW-DF2. Against rev-vdW-DF2's, lengths are +0.5% in RPBE, +0.0% in BEEF-vdW, -0.6% in r²SCAN+rVV10. The guest is counted from solid α-Sn, and the atom that it replaces from solid W, which needn't be in equilibrium with this compound.", "search": "One W atom was replaced in each of 3 of its planes. At each site, PET-MAD relaxed 32 starts up to 1.5 Å off the site, and DFT the lowest one or two that stayed within 2.4 Å of it and left the other atoms on theirs. Any structure in which whole planes of the film had slid was set aside, even if lower, since these values are for the unfaulted film. The guest may be lower between the atoms, on top of the face, or where a neighbour has filled the site, none of which is sought here, and nor is any barrier.", "known_errors": ["Our check against measurements, mostly quoted ones, had only lone atoms in pure metals, with no halogen and only two on a lattice site. It added the interstitials' zero-point energies. For the deepest H's energy against the enthalpy of solution in the bulk, in 14 cases (H), rev-vdW-DF2 was off by a mean 0.11 eV (24% of their mean size), and by 21% in the changes between them, which met our mark. The first figure is 42% in RPBE, 52% in BEEF-vdW and 23% in r²SCAN+rVV10. For the face's state against the deepest, beside the enthalpy of segregation, in 15 cases (C, S, Si and H), rev-vdW-DF2 was off by a mean 0.29 eV (23% of their mean size), and by 56% in the changes between them, which missed our mark. The first figure is 25% in RPBE, 25% in BEEF-vdW and 30% in r²SCAN+rVV10. Those on a lattice site were off by 0.70 eV (50%) and 0.75 eV (79%), against measurements that we had marked beforehand as weak.", "In random samples, the differences between a case's states and tops moved by a mean 0.01 eV (1% of their mean size) and at most 0.10 eV, in 174 cases, with two more k-points each way in rev-vdW-DF2. Lone atoms' formation energies then moved by a mean 0.01 eV (1% of their mean size) and at most 0.14 eV, in 171 cases. The Bader charges' grid wasn't tested.", "Our DFT code, a second code with its own datasets, differed on the energies between states and tops by a mean 0.02 eV (1% of their mean size) and at most 0.14 eV, in 122 cases, and in r²SCAN+rVV10 by a mean 0.02 eV (1% of their mean size) and at most 0.15 eV, in 122 cases. It didn't repeat the formation energies.", "On lattice sites, a larger slab moved those differences in rev-vdW-DF2 by a mean 0.11 eV (13% of their mean size) and at most 0.53 eV, in 18 cases, and the formation energies by a mean 0.09 eV (5% of their mean size) and at most 0.59 eV, in 20 cases.", "Between the atoms, a larger slab moved those differences in rev-vdW-DF2 by a mean 0.08 eV (4% of their mean size) and at most 0.37 eV, in 9 cases, and the formation energies by a mean 0.05 eV (4% of their mean size) and at most 0.20 eV, in 9 cases.", "With three times the starts, on the same potential, 1 of 119 states and 1 of 15 tops were new or over 0.05 eV lower."], "sites": [{"site_under_the_outermost_atoms_Å": 1.2, "outcome": "No minimum was found with the guest on that site. DFT's starts ended 2 with one of the film's atoms moved by over 1.5 Å."}, {"site_under_the_outermost_atoms_Å": 3.1, "the_guest_lies": "in the site", "formation_energy_eV": {"rev-vdW-DF2": 3.67, "RPBE": 3.83, "BEEF-vdW": 3.94, "r²SCAN+rVV10": 4.22, "range": "0.55 eV, 14% of their mean size", "signs": "agree"}, "energy_over_that_at_5.1_Å_eV": {"rev-vdW-DF2": -0.75, "RPBE": -0.71, "BEEF-vdW": -0.72, "r²SCAN+rVV10": -0.71, "range": "0.04 eV, 6% of their mean size", "signs": "agree"}, "in_rev-vdW-DF2": {"move_off_the_site_Å": 0.43, "height_over_the_clean_face's_outermost_atoms_Å": -2.72, "nearest_neighbours_Å": {"Si": [2.75, 2.76, 2.79, 2.79, 2.83, 2.84, 2.84, 2.97, 3.06, 3.22], "W": [2.96, 2.96]}, "bader_charge_e": 0.36, "largest_move_of_a_film_atom_Å": 1.09, "it_and_its_neighbours_Å": "Sn 0.00 0.00 -2.72; Si -0.01 -2.50 -1.58; Si 0.00 2.34 -1.27; Si 2.36 1.05 -3.78; Si -2.36 1.05 -3.79; Si 0.00 2.25 -4.43; Si -2.51 -1.30 -2.50; Si 2.52 -1.30 -2.50; W -2.30 1.03 -1.18; W 2.30 1.04 -1.19; Si 0.00 -2.38 -4.49; Si 0.00 -0.14 -5.78; Si -0.02 0.36 0.48"}}, {"site_under_the_outermost_atoms_Å": 5.1, "the_guest_lies": "in the site", "formation_energy_eV": {"rev-vdW-DF2": 4.42, "RPBE": 4.54, "BEEF-vdW": 4.66, "r²SCAN+rVV10": 4.93, "range": "0.51 eV, 11% of their mean size", "signs": "agree"}, "in_rev-vdW-DF2": {"move_off_the_site_Å": 0.16, "height_over_the_clean_face's_outermost_atoms_Å": -4.95, "nearest_neighbours_Å": {"Si": [2.73, 2.74, 2.75, 2.76, 2.77, 2.78, 2.78, 2.78, 2.79, 2.85], "W": [3.11, 3.12, 3.29, 3.29]}, "bader_charge_e": 0.36, "largest_move_of_a_film_atom_Å": 0.34, "it_and_its_neighbours_Å": "Sn 0.00 0.00 -4.95; Si 0.00 2.36 -3.58; Si 0.00 -2.40 -3.63; Si -2.41 -1.18 -4.33; Si 2.42 -1.18 -4.33; Si 0.00 -0.01 -2.19; Si 0.00 -0.04 -7.73; Si -2.41 1.12 -5.75; Si 2.42 1.12 -5.75; Si 0.00 2.33 -6.49; Si 0.00 -2.38 -6.53; W -2.26 1.09 -3.11; W 2.26 1.09 -3.11; W -2.28 -1.16 -7.02; W 2.28 -1.16 -7.02"}}], "doubts": ["Some of these results are doubtful; see the notes after them."], "notes_on_the_results": {"doubts": ["The state at 3.1 Å isn't the lowest that was found. A structure with one of the film's atoms moved by over 1.5 Å lies 0.06 eV lower, in rev-vdW-DF2 on the structures' mesh, and such structures weren't sought for themselves."]}, "run_times": ["rev-vdW-DF2 single points on a crystal at several volumes in VASP, 3 runs (1 to 3 atoms): 327 to 444 s each on 16 vCPUs (AMD EPYC, Intel Xeon).", "RPBE single points on a crystal at several volumes in VASP, 3 runs (1 to 3 atoms): 21 to 76 s each on 16 vCPUs (AMD EPYC, Intel Xeon).", "BEEF-vdW single points on a crystal at several volumes in VASP, 3 runs (1 to 3 atoms): 228 to 552 s each on 16 vCPUs (AMD EPYC, Intel Xeon).", "r²SCAN+rVV10 single points on a crystal at several volumes in VASP, 3 runs (1 to 3 atoms): 94 to 303 s each on 16 vCPUs (AMD EPYC).", "a search with the learned potential PET-MAD, 4 runs (68 atoms): 64 to 108 s each on 16 vCPUs (AMD EPYC).", "rev-vdW-DF2 relaxation of a slab in VASP, with the learned potential PET-MAD choosing the steps, 8 runs (68 atoms): 513 to 1,540 s each on 16 vCPUs (AMD EPYC, Intel Xeon).", "rev-vdW-DF2 single point on a slab in VASP, with Bader's charges by critic2, 3 runs (68 atoms): 562 to 589 s each on 16 vCPUs (AMD EPYC, Intel Xeon).", "RPBE, BEEF-vdW and r²SCAN+rVV10 single points on a slab in VASP, 3 runs (68 atoms): 1,905 to 3,892 s each on 16 vCPUs (AMD EPYC).", "rev-vdW-DF2 test for spin in VASP, 3 runs (68 atoms): 891 to 1,015 s each on 16 vCPUs (AMD EPYC)."]}